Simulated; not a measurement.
{"formula": "MgVF6", "space_group": "P-1", "property": "surface energy and band edges", "of": {"face": "(0 1 1)", "terminations": ["F, with 2 F at 1.40 Å beneath it as cut", "F, with 2 F at 1.40 Å beneath it as cut"]}, "method": {"name": "r²SCAN+U (U = 1 eV on V) on a slab, with HSE06 for the band edges that are marked so", "program": "dft", "known_error": "Magnets with a gap are untested, and on ten faces of other crystals ionisation energies were on average 0.8 eV too low in r²SCAN and 0.4 eV off in HSE06, and up to 1.7 and 1.1 too low. No slab in those tests had a U."}, "notes": ["The slab was started in the crystal's magnetic order, and no other was tried at the face.", "The band edges are the crystal's own, and leave out the face's states in the gap, which either side may hold.", "The moments are sizes, for each element's outermost atoms, however deep those lie. Each is within a sphere whose radius is about 0.4 of its atom's shortest bond, so a change in that bond at the face changes the value by that alone.", "The cut parts a slightly buckled plane of atoms, and a face that ends in the whole plane can have very different values.", "The cut breaks 7.3 Mg–F (1.97 Å) bonds per nm², for the two new faces together.", "The slab's two sides end in the same planes, but their atoms may lie differently, so its energy and stress are their means, and any pair of numbers has one for each.", "The slab is bare and stoichiometric. A learned potential (PET-OMat) chose its cut and starting positions, from which r²SCAN+U relaxed it, with its middle held. A reconstruction may have been missed.", "The remaining notes are on the crystal's structure and ground state.", "In our tests on five chlorides and bromides, the gap in r²SCAN with a U was up to 1.5 eV too narrow. We have tested no fluoride, whose gap may be several eV too narrow.", "r²SCAN+U can choose the wrong magnetic order, or give one to a crystal that really has none.", "A U can give moments to a compound with one d electron that really has none, as it does the metal SrVO₃, and VO₂, whose ions really pair.", "With a U, an order of the d orbitals can distort a crystal far more than it really does."], "caution": "Some of these results are doubtful; see the notes after them.", "values": {"mean_surface_energy_J_per_m2": 0.39, "ionisation_energy_eV": [8.17, 7.88], "electron_affinity_eV": [6.79, 6.49], "ionisation_energy_hse06_eV": [9.47, 9.32], "electron_affinity_hse06_eV": [6.16, 6.01], "filled_surface_states_above_valence_top_eV": 0.38, "mean_tensile_surface_stress_averaged_over_directions_N_per_m": 0.2, "outer_atoms_move_out_from_slab_middle_A": [{"F": 0.08}, {"F": 0.02}], "moment_within_spheres_of_topmost_atoms_μB": [{"V": 0.75}, {"V": 0.75}], "their_moment_within_spheres_in_the_crystal_μB": [{"V": 0.79}, {"V": 0.79}]}, "structure": {"cell": {"a": 5.068, "b": 5.091, "c": 5.312, "alpha": 62.1, "beta": 61.61, "gamma": 60.46}, "sites": [["Mg", "1a", 0, 0, 0], ["V", "1h", 0.5, 0.5, 0.5], ["F", "2i", 0.1528, 0.7409, 0.7437], ["F", "2i", 0.2662, 0.6446, 0.2533], ["F", "2i", 0.3612, 0.1617, 0.7358]], "relaxed_in": "r²SCAN+U (U = 1 eV on V)", "starting_structure": "a calculated one from the Materials Project", "slab": {"atoms": 40, "thickness_A": 18.4, "surface_cell": {"a": 5.07, "b": 5.37, "gamma": 90.2}}}, "ground_state": {"method": "r²SCAN+U", "program": "dft", "energy_above_hull_meV_per_atom": 0, "magnetic_order": "ferromagnetic", "kind_of_order_is_decided_in_this_method": false}, "notes_on_the_results": {"notes": ["In HSE06 the crystal and the slab may have their open shells in different states, so its band edges are less sure.", "In the slab's middle, the orbitals that have a U started from the crystal's own filling. Near its faces they went on from a thinner slab's, which had started from that too. The free atoms were slightly shaken. Some or all of the outer V ions ended in another filling than the crystal's. The outer ions' other fillings weren't searched, and one may lie lower.", "The remaining notes are on the crystal's structure and ground state.", "The crystal's relaxation began in space group R-3 with 8 atoms in the primitive cell, and didn't keep that symmetry.", "The magnetic order is undecided, since the lowest states are too close to rank with confidence.", "The gap depends on the order: in r²SCAN+U and on the same k-points, another state, with opposed spins and no net moment, has a gap that is 0.06 eV wider."]}, "run_times": {"this_property": ["The learned potential PET-OMat, first guess at the structure, which DFT may not use (8 atoms): 15 s on 4 vCPUs (Intel Xeon).", "The learned potential PET-OMat, screening and relaxations of candidate slabs, 3 runs (at most 96 atoms): from 50 s (1 face) to 4.0 min (12 faces) on 16 vCPUs, summing to 5.8 min.", "r²SCAN+U relaxation in a fixed cell, 9 runs (spin-polarised): from 9 s (8 atoms, 112 k-points, 5 steps) to 2.4 min (40 atoms, 25 k-points, cell with vacuum, 6 steps) on 16 vCPUs (Intel Xeon), summing to 10 min.", "r²SCAN+U single point, 3 runs (8 atoms, 112 k-points, spin-polarised): 14 to 15 s each on 4 vCPUs (Intel Xeon), summing to 43 s.", "r²SCAN+U single point, 9 runs (spin-polarised): from 11 s (24 atoms, 9 k-points, cell with vacuum) to 3.0 min (40 atoms, 36 k-points, cell with vacuum) on 16 vCPUs (Intel Xeon), summing to 6.2 min.", "r²SCAN+U single point with band energies, 2 runs (40 atoms, bands at 38 k-points, spin-polarised, cell with vacuum): 83 s (16 k-points) and 3.7 min (36 k-points) on 16 vCPUs (Intel Xeon).", "r²SCAN+U single point with band energies (8 atoms, 4×4×4 k-mesh, bands at 1 k-point, spin-polarised): 10 s on 4 vCPUs (Intel Xeon).", "HSE06 single point with band energies (8 atoms, 4×4×4 k-mesh, bands at 3 k-points, spin-polarised): 33 s on 16 vCPUs (AMD EPYC).", "HSE06 single point, 2 runs (24 atoms, spin-polarised, cell with vacuum): 16 min (12 k-points) and 60 min (9 k-points) on 16 vCPUs (Intel Xeon).", "Together these used 28 vCPU-hours.", "These runs were for 3 cuts of its faces together."]}}